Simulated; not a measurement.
{"formula": "SbSeI", "space_group": "Pnma", "property": "relaxed structure and ground state", "method": {"name": "AM05", "program": "VASP 6.6.1", "in_general": "The crystal is relaxed with density functional theory in VASP, a plane-wave PAW code, using AM05, a GGA functional, with spin. DFT starts from a learned potential's guess (PET-MAD or PET-OMat) where that lies near the starting structure, and from the starting structure too where the guess goes far. A few collinear magnetic orders are tried wherever a moment survives, and the relaxation keeps the starting symmetry unless such an order lowers it. All this is at 0 K, for perfectly ordered crystals, without zero-point energy, spin–orbit coupling, a Hubbard U or long-range dispersion forces. VASP gives the energies, forces and stresses, and our own optimiser moves the atoms and the cell, with the stress corrected for the finite cutoff.", "caveats": ["Spin–orbit coupling, which is left out, may narrow this gap. In our tests on 207 iodides, pooled over methods from PBE and r²SCAN to hybrids and G₀W₀, it took 0.2 eV off the gap in the median, and up to 0.5."]}, "structure": {"cell": {"a": 8.786, "b": 4.107, "c": 11.563}, "sites": [["Sb", "4c", 0.0963, 0.25, 0.1263], ["Se", "4c", 0.3276, 0.25, 0.4723], ["I", "4c", 0.0533, 0.25, 0.7045]], "relaxed_in": "AM05", "starting_structure": "a measured one from the Crystallography Open Database", "before_relaxation": {"space_group": "Pnma", "cell": {"a": 8.698, "b": 4.127, "c": 10.412}, "sites": [["Sb", "4c", 0.1183, 0.25, 0.1285], ["Se", "4c", 0.3346, 0.25, 0.4518], ["I", "4c", 0.0156, 0.25, 0.6735]]}}, "values": {"volume_Å3_per_atom": 34.77, "density_g_per_cm3": 5.22, "formation_energy_eV_per_atom": -0.311, "band_gap_eV": 1.31, "least_direct_gap_eV": 1.36, "magnetic_order": "none"}, "measured": ["Measured at an unlisted temperature: a = 8.698 Å, b = 4.127 Å and c = 10.412 Å (Ibanez et al., Journal of Solid State Chemistry, 1983; COD 1008204). The relaxed volume is 11.6% larger. In the measured cell, the relaxed fractional coordinates put every atom within 0.46 Å of its measured place."], "notes_on_the_results": {"notes": ["Relaxed SbSeI: space group Pnma, 12 atoms in the primitive cell, 34.77 Å³ per atom, 5.22 g/cm³", "Neighbours: Sb has 3 Se (1 at 2.62 and 2 at 2.80 Å) and 2 I at 3.13 Å. Se has 3 Sb (1 at 2.62 and 2 at 2.80 Å). I has 2 Sb at 3.13 Å (82° apart). The shortest Sb–Sb distance is 3.95 Å.", "The strongest bonds, judged by their lengths, form chains, and the shortest contact between those is Se–I at 3.61 Å.", "DFT ends in this structure from a learned potential's guess, which lay near the starting structure.", "Formation energy: −0.311 eV per atom, from rhombohedral Sb (space group R-3m), trigonal Se (space group P3_121) and solid I₂ (space group Cmce).", "Magnetism: no moments survive from a start with parallel spins.", "Band gap (AM05): 1.31 eV, indirect, from a point near k = (0.25, 0, 0) to a point near k = (0.25, 0, 0.28). At their nearest, the two edges' k-points lie 0.15 Å⁻¹ apart. The least direct gap is 1.36 eV, at a point near k = (0.17, 0, 0.22). Spin–orbit coupling, which is left out, may narrow this gap. In our tests on 207 iodides, pooled over methods from PBE and r²SCAN to hybrids and G₀W₀, it took 0.2 eV off the gap in the median, and up to 0.5. Here k is in the reciprocal axes of the conventional cell."]}, "run_times": {"this_calculation": ["VASP, AM05 single point (12 atoms, 12 k-points, spin-polarised, light settings): 96 s on 16 vCPUs (AMD EPYC).", "The learned potential PET-OMat, finite-difference Hessian to precondition DFT's relaxation, 2 runs (12 atoms): 11 to 12 s each on 4 vCPUs (Intel Xeon).", "VASP, AM05 relaxation, 2 runs (12 atoms): 2.4 min (12 k-points, 5 steps) and 10 min (60 k-points, 9 steps) on 16 vCPUs (Intel Xeon).", "VASP, AM05 single point with band energies (12 atoms, 30 k-points, bands at 115 k-points): 5.3 min on 16 vCPUs (AMD EPYC).", "Together these used 5.2 vCPU-hours."]}}